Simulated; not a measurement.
{"formula": "YVO4", "space_group": "I4_1/amd", "property": "the electronic permittivity and Born charges in a chosen functional, on the same structure", "method": {"name": "the electrons' response, starting from the crystal as relaxed in r²SCAN", "program": "our DFT code", "settings": {"functional": "pbesol"}, "run_in": "PBEsol", "as_run": ["Our DFT code calculated the response to a field by perturbation theory in PBEsol, on the structure from r²SCAN."], "by_quantity": ["birefringence: PBEsol, on the structure from r²SCAN, of the electrons alone, at long wavelengths; in size", "electronic permittivity: PBEsol, on the structure from r²SCAN", "refractive index: PBEsol, on the structure from r²SCAN, of the electrons alone, at long wavelengths"], "in_general": "Perturbation theory in the chosen functional, with no U, gives the electrons' response to a uniform field, with local fields and exchange and correlation. The structure and magnetic order stay the ground state's, so a difference between functionals is the electrons' alone. Against about 20 crystals' measurements, the mean permittivity in PBEsol was typically 10% high, in r²SCAN 4% high and in HSE06 2% off, more at narrow gaps. Our DFT code, or in a repeat VASP, gives the permittivity and the Born charges, and our own scripts impose the crystal's symmetry and the charges' sum rule, and take square roots for the indices."}, "notes": ["Our DFT code calculated the response to a field by perturbation theory in PBEsol, on the structure from r²SCAN."], "structure": {"origin_choice": 2, "cell": {"a": 7.129, "c": 6.284}, "sites": [["Y", "4a", 0, 0.75, 0.125], ["V", "4b", 0, 0.25, 0.375], ["O", "16h", 0, 0.066, 0.2014]], "relaxed_in": "r²SCAN", "starting_structure": "a measured one from the Crystallography Open Database"}, "values": {"electronic_permittivity_in_PBEsol": 4.27, "refractive_index_in_PBEsol": 2.067, "birefringence_in_PBEsol": 0.208}, "notes_on_the_results": {"notes": ["Electronic permittivity ε∞, with the ions held: 3.98 in the plane of a and b and 4.86 along c, with a mean of 4.27. Well below the gap and above the vibrations, the mean gives a refractive index of 2.067, and the birefringence is 0.208, with the higher index for a field along c.", "Born charges in e, as means over directions: Y +4.40, V +3.76 (principal values +3.30, +3.30 and +4.67), O −2.04 (principal values −3.90, −1.45 and −0.77)."]}, "run_times": {"this_calculation": ["Our DFT code, PBEsol single point (12 atoms, 4×4×4 k-mesh): 4 s on 4 vCPUs (Intel Xeon).", "Our DFT code, PBEsol DFPT permittivity and Born charges with their ground state (12 atoms, 4×4×4 k-mesh, 4×4×4 k-mesh for the field's response in a reduced basis): 1.8 min on 4 vCPUs (Intel Xeon).", "Together these used 7.3 vCPU-minutes."]}}